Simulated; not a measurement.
{"formula": "Si3N4", "space_group": "P6_3/m", "property": "shifts of the vibrations at Γ with pressure", "method": {"name": "harmonic modes at Γ, from force constants by perturbation theory in r²SCAN, in cells with 2% less and more volume, with the shape and atoms relaxed", "program": "The DFT code, with our own scripts for the modes and their slopes", "known_error": "In our tests on 14 insulators without moments, half of 62 measured slopes, all under 10 cm⁻¹ per GPa, were met within 0.4, and nine in ten within 1.1."}, "notes": ["A Grüneisen parameter is −d ln ν/d ln V, and a slope is that times the frequency over the bulk modulus, both at zero pressure and 0 K.", "Polar modes are taken at their transverse frequencies.", "In our tests, two codes' Grüneisen parameters differed by up to 0.15 for lines above 170 cm⁻¹, and mostly by up to 0.4 for those from 90 to 150, and none under 90 was compared.", "The remaining notes are on the crystal's structure and ground state.", "The gap in r²SCAN is typically 20 to 30% too narrow, by our tests."], "structure": {"cell": {"a": 7.606, "c": 2.906}, "sites": [["Si", "6h", 0.1754, 0.406, 0.25], ["N", "2c", "1/3", "2/3", 0.25], ["N", "6h", 0.3303, 0.2991, 0.25]], "relaxed_in": "r²SCAN", "starting_structure": "a measured one from the Crystallography Open Database"}, "values": {"highest_mode_slope_cm-1_per_GPa": 4.8, "highest_mode_gruneisen_parameter": 1.15, "least_gruneisen_parameter_of_modes_from_50_cm-1": -1.59, "modes": [{"frequency_cm-1": 185, "symmetry": "E2g", "allowed_in": "Raman", "gruneisen_parameter": -0.96, "slope_cm-1_per_GPa": -0.7, "kinetic_energy_and_motion": "N 55%, Si 45%"}, {"frequency_cm-1": 209, "symmetry": "Ag", "allowed_in": "Raman", "gruneisen_parameter": 0.08, "slope_cm-1_per_GPa": 0.1, "kinetic_energy_and_motion": "Si 74%, N 26%"}, {"frequency_cm-1": 255, "symmetry": "Bu", "allowed_in": "neither Raman nor infrared", "gruneisen_parameter": -1.59, "slope_cm-1_per_GPa": -1.6, "kinetic_energy_and_motion": "N 93%"}, {"frequency_cm-1": 463, "symmetry": "Ag", "allowed_in": "Raman", "gruneisen_parameter": 0.95, "slope_cm-1_per_GPa": 1.7, "kinetic_energy_and_motion": "N 78%, Si 22%"}, {"frequency_cm-1": 734, "symmetry": "Ag", "allowed_in": "Raman", "gruneisen_parameter": 0.78, "slope_cm-1_per_GPa": 2.3, "kinetic_energy_and_motion": "Si 77%, N 23%"}, {"frequency_cm-1": 864, "symmetry": "E1g", "allowed_in": "Raman", "gruneisen_parameter": 1.54, "slope_cm-1_per_GPa": 5.2, "kinetic_energy_and_motion": "N 70%, Si 30%; stretches Si–N"}, {"frequency_cm-1": 928, "symmetry": "E2g", "allowed_in": "Raman", "gruneisen_parameter": 1.49, "slope_cm-1_per_GPa": 5.4, "kinetic_energy_and_motion": "N 82%, Si 18%; stretches Si–N"}, {"frequency_cm-1": 940, "symmetry": "Ag", "allowed_in": "Raman", "gruneisen_parameter": 1.39, "slope_cm-1_per_GPa": 5.1, "kinetic_energy_and_motion": "N 73%, Si 27%; stretches Si–N"}, {"frequency_cm-1": 1048, "symmetry": "E2g", "allowed_in": "Raman", "gruneisen_parameter": 1.16, "slope_cm-1_per_GPa": 4.8, "kinetic_energy_and_motion": "N 80%, Si 20%; stretches Si–N"}, {"frequency_cm-1": 1068, "symmetry": "Bu", "allowed_in": "neither Raman nor infrared", "gruneisen_parameter": 1.15, "slope_cm-1_per_GPa": 4.8, "kinetic_energy_and_motion": "N 82%, Si 18%; stretches Si–N"}], "other_modes_as_cm-1_and_gruneisen_parameter": [[228, -0.01], [276, -0.35], [310, -0.12], [380, -0.57], [417, -0.3], [433, 0.27], [452, 0.25], [562, 0.56], [573, 0.45], [620, 0.98], [655, 1.11], [854, 1.51], [868, 1.6], [882, 1.61], [894, 1.51], [1033, 1.3]], "bulk_modulus_GPa": 255, "percent_change_of_axes_for_1_percent_of_volume": {"a": 0.34, "c": 0.31}}, "measured": ["The measured highest Raman-active phonon that isn't an LO mode is 1047 cm⁻¹, by Raman spectroscopy (quoted by Cai et al., arXiv:1107.3213, 2011).", "A measured frequency includes anharmonicity, which a harmonic one leaves out, and a mode that the measurement doesn't see can lie higher.", "Measured: bulk modulus 259 GPa (single crystal, from elastic constants measured by Brillouin scattering).", "Measured: bulk modulus 225 GPa (β, ceramic, sintered with 2 wt% Al2O3 and 6 wt% Y2O3, over 99.5% dense)."], "ground_state": {"method": "r²SCAN", "program": "dft", "energy_above_hull_meV_per_atom": 0, "magnetic_order": "none"}, "notes_on_the_results": {"notes": ["A separate calculation of its harmonic spectrum, by frozen waves, found no imaginary mode at its own wavevectors."]}, "run_times": {"this_property": ["r²SCAN relaxation in a fixed cell, 5 runs (14 atoms, 325 k-points): from 7 s (2 steps) to 20 s (5 steps) on 16 vCPUs, summing to 69 s.", "r²SCAN DFPT Γ-point phonons with their ground state, 3 runs (14 atoms, 72 k-points): 20 to 52 s each on 16 vCPUs (AMD EPYC), summing to 93 s.", "Together these used 43 vCPU-minutes."]}}